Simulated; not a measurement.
{"formula": "Li2CePuF8", "space_group": "I-4", "property": "effective masses", "method": {"name": "r²SCAN+U without spin–orbit coupling or phonons, as the bare bands' conductivity masses, averaged over each edge's carriers at 300 K", "program": "The DFT code and BoltzTraP2 26.3.1"}, "notes": ["A carrier's mass is the harmonic mean over directions.", "The distance to the next band is the least at one k-point, among the states within 0.1 eV of the edge.", "The masses are averaged over magnetic domains.", "A density-of-states mass is that of one band with both spins which would hold as many carriers.", "The moments are held in their order, which a real crystal may have lost at 300 K. Another order, even of nearly the same energy, can halve or double a heavy mass.", "Values are capped at 50 mₑ. A heavier mass is only rough, and the interpolation's noise can make it far too light.", "These masses can depend strongly on the U, and with the same U two codes differed by a quarter in one of our tests. Real carriers in such a crystal may hop as small polarons, which are left out.", "In reality an actinide's 5f bands are much changed by spin–orbit coupling and by correlation, which are left out, so the figures for any edge that is made of them are only a rough guide.", "Coordinates of k are in the reciprocal axes of the conventional cell.", "The remaining notes are on the crystal's structure and ground state.", "A partly filled 5f shell has several states in r²SCAN, and a calculation can end in one that is up to 0.1 eV per atom above the lowest, with another gap and another ranking of the magnetic orders.", "r²SCAN puts the filled 5f levels of plutonium too high and the empty ones too low, so the real gap may be much wider than r²SCAN's, as it was by 1.5 to 2 eV in our tests of three dioxides.", "With spin–orbit coupling a gap in r²SCAN+U is usually too narrow, so it needn't be nearer the real one than the gap without.", "r²SCAN+U can choose the wrong magnetic order, or give one to a crystal that really has none."], "caution": "Some of these results are doubtful; see the notes after them.", "structure": {"cell": {"a": 5.284, "c": 11.448}, "sites": [["Li", "2a", 0, 0, 0], ["Li", "2c", 0, 0.5, 0.25], ["Ce", "2b", 0, 0, 0.5], ["Pu", "2d", 0, 0.5, 0.75], ["F", "8g", 0.1571, 0.2276, 0.3306], ["F", "8g", 0.1545, 0.7288, 0.9187]], "relaxed_in": "r²SCAN+U (U = 1 eV on Ce)", "starting_structure": "a calculated one from the Alexandria database"}, "values": {"electron_mass_mₑ": "over 50", "electron_masses_by_direction_mₑ": {"in the ab plane": "over 50", "along c": "over 50"}, "electron_density_of_states_mass_mₑ": 35, "effective_density_of_conduction_states_at_300_K_per_cm3": 5.2e+21, "conduction_bottom_at": "zone-boundary point k = (0.5, 0, 0.5)", "distance_to_the_next_conduction_band_of_its_spin_eV": 0.19, "distance_to_the_conduction_bottom_of_the_other_spin_eV": 1.53, "hole_mass_mₑ": "over 50", "hole_masses_by_direction_mₑ": {"in the ab plane": "over 50", "along c": "over 50"}, "hole_density_of_states_mass_mₑ": 33, "effective_density_of_valence_states_at_300_K_per_cm3": 4.8e+21, "valence_top_at": "zone-boundary point k = (0.5, 0.5, 0)", "distance_to_the_next_valence_band_of_its_spin_eV": 0.13, "distance_to_the_valence_top_of_the_other_spin_eV": "over 3"}, "ground_state": {"method": "r²SCAN+U", "program": "dft", "energy_above_hull_meV_per_atom": 40, "magnetic_order": "ferromagnetic", "kind_of_order_is_decided_in_this_method": false}, "notes_on_the_results": {"notes": ["The conduction band comes within 0.02 eV of its bottom at the zone-boundary point k = (0.5, 0.5, 0) too.", "Electrons, whose edge lies at the zone-boundary point k = (0.5, 0, 0.5): 2400 mₑ in the ab plane and 6500 along c, with a harmonic mean of 3000. Their band comes within 0.02 eV of that edge at the zone-boundary point k = (0.5, 0.5, 0), where the gap counts as direct. Their density-of-states mass, that of one band with both spins which would hold as many carriers as all their valleys do, is 35.0 mₑ. At the edge's own wavevector, the next band of its spin lies 0.21 eV higher. Among the states within 0.1 eV of the edge, that vertical distance falls to about 0.19 eV. The other spin's edge lies about 1.53 eV higher.", "Holes, whose edge lies at the zone-boundary point k = (0.5, 0.5, 0): 1900 mₑ in the ab plane and 4900 along c, with a harmonic mean of 2400. Their density-of-states mass, that of one band with both spins which would hold as many carriers as all their valleys do, is 33.0 mₑ. At the edge's own wavevector, the next band of its spin lies 0.14 eV lower. Among the states within 0.1 eV of the edge, that vertical distance falls to about 0.13 eV. The other spin's edge lies about 4.91 eV lower.", "The gap of these bands, 1.00 eV, is well under HSE06's, 3.71, so their edges may be other states than the real ones, or have other shapes.", "The conduction band may be cerium's 4f, which r²SCAN misplaces.", "The remaining notes are on the crystal's structure and ground state.", "The ground state's moments on plutonium are the spins alone, without the orbital moments that spin–orbit coupling brings. The real moments on plutonium, and their order, may be quite different, or they may vanish.", "The magnetic order is undecided, since the lowest states are too close to rank with confidence.", "A distortion to a lower symmetry strains the crystal by up to 0.4% and shifts atoms by up to 0.03 Å, which is averaged out in the structure that is given."], "on_the_method": {"known_error": "We have no test on magnets or on bands as narrow as its electrons' and holes', whose masses depend strongly on the functional and the U, and whose real carriers often hop as small polarons."}}, "run_times": {"this_property": ["r²SCAN+U single point with band energies, 6 runs (12 atoms, 294 k-points, spin-polarised): from 11 min (bands at 40 k-points) to 15 min (bands at 1 k-point) on 16 vCPUs (Intel Xeon), summing to 79 min.", "BoltzTraP2, band interpolation and Boltzmann transport (12 atoms, 5 bands, 170 irreducible k-points): 6 s on 4 vCPUs (AMD EPYC).", "Together these used 21 vCPU-hours."]}}